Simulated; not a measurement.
{"formula": "Np2AuSb4", "space_group": "P-4m2", "property": "magnetic ground state among collinear orders", "method": {"name": "r²SCAN+rVV10", "program": "dft", "known_error": "On compounds of Ce, Yb and the actinides in our tests, it told rightly whether a magnet has a net moment or is an antiferromagnet in 29 of 41, and gave moments to 30 of 43 that have no magnetic order."}, "notes": ["The moments are spins alone, and a site's is that within a sphere whose radius is about 0.4 of its atom's shortest bond.", "A label such as Sb3 counts that element's sites, in the structure's order.", "The values with spin–orbit coupling rest on a further run, with no atom moved and the spins started along c. All the others leave it out. A small change in an actinide's spin doesn't show that the coupling matters little.", "A partly filled 5f shell has several states in r²SCAN, and a calculation can end in one that is up to 0.1 eV per atom above the lowest, with another gap and another ranking of the magnetic orders. In our tests, r²SCAN's volumes for metals with moments on uranium, plutonium or americium ran from 6% too small to 15% too large.", "The moments on neptunium are the spins alone, without the orbital moment, which opposes the spin and is usually as large or larger. The real moments on neptunium, and their order, may be quite different, and in many such metals they vanish.", "DFT can miss strong correlation in the 5f bands of neptunium, so the real states at the Fermi level may be quite different.", "r²SCAN+rVV10 can give a metal moments that are too large, or that the real one lacks, and can choose the wrong order."], "caution": "Some of these results are doubtful; see the notes after them.", "values": {"magnetic_order": "antiferromagnetic", "kind_of_order_is_decided_in_this_method": false, "net_moment_μB_per_formula_unit": 0.0, "site_moments_μB": {"Np": [3.77, -3.77], "Sb3": [0.05, -0.05]}, "with_spin_orbit": {"sizes_of_spin_moments_μB": {"Np": 3.57}}, "without_it_on_the_same_k_points": {"sizes_of_spin_moments_μB": {"Np": 3.76}}, "list_of_orders": [{"order": "the ground state's order (spins opposed in none of the Np–Np pairs at 4.40 Å, all at 5.67 Å and all at 5.84 Å)", "energy_meV_per_magnetic_atom": -7.6}, {"order": "spins opposed in half of the Np–Np pairs at 4.40 Å, half at 5.67 Å and half at 5.84 Å", "energy_meV_per_magnetic_atom": -3.9}, {"order": "spins opposed in all of the Np–Np pairs at 4.40 Å, half at 5.67 Å and half at 5.84 Å", "energy_meV_per_magnetic_atom": -2.8}, {"order": "spins opposed in none of the Np–Np pairs at 4.40 Å, all at 5.67 Å and none at 5.84 Å", "energy_meV_per_magnetic_atom": -2.7}, {"order": "parallel spins", "energy_meV_per_magnetic_atom": 0}]}, "structure": {"cell": {"a": 4.393, "c": 9.728}, "sites": [["Np", "2g", 0, 0.5, 0.2438], ["Au", "1a", 0, 0, 0], ["Sb", "1c", 0.5, 0.5, 0.5], ["Sb", "1d", 0, 0, 0.5], ["Sb", "2g", 0, 0.5, 0.8359]], "relaxed_in": "r²SCAN+rVV10", "starting_structure": "a calculated one from the Alexandria database"}, "ground_state": {"method": "r²SCAN+rVV10", "program": "dft", "energy_above_hull_meV_per_atom": 0}, "notes_on_the_results": {"notes": ["By their coarse meshes of k-points, the list's energies can be several meV off.", "The magnetic order is undecided, since the lowest states are too close to rank with confidence. One of them has a net moment of 7.7 μB per formula unit, and the values are for another. Spins are parallel out to 4.39 Å, and opposed in all of the Np–Np pairs at 5.67 Å and in all at 5.87 Å. The spins form alternating (001) layers, 4.7 to 5.0 Å apart.", "This is the lowest state found from seven collinear starts. The list's distances and energies, per Np, are from rougher runs with fewer k-points, on the structure relaxed from parallel spins. With the two compared states relaxed and with the full k-points, this state lies 2.8 meV per Np below parallel spins. The list leaves out further states, from −0.4 up."]}}